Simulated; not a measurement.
{"formula": "Zr3Pd4As4", "space_group": "Pm", "property": "electric field gradients and quadrupole couplings", "method": {"name": "r²SCAN", "program": "dft", "known_error": "In our tests on 74 crystals, 83 quadrupole couplings of various elements lay typically 10% from the measured ones, and within 25% four times in five, though small ones can be far off."}, "notes": ["The gradients are for atoms at rest. Vzz is the tensor's principal value of largest size. A coupling is the size of eQVzz/h, for the isotope's tabulated quadrupole moment Q (Stone, IAEA, INDC(NDS)-0833, 2021). A site's number counts its element's sites in the structure's order."], "caution": "Some of these results are doubtful; see the notes after them.", "values": {"sites": {"Zr1": {"Vzz_1e21_V_per_m2": -2.89, "asymmetry": 0.3, "isotope": "91Zr", "quadrupole_coupling_size_MHz": 12.3, "highest_NQR_line_MHz": 3.63}, "Zr2": {"Vzz_1e21_V_per_m2": -2.85, "asymmetry": 0.02, "isotope": "91Zr", "quadrupole_coupling_size_MHz": 12.1, "highest_NQR_line_MHz": 3.64}, "Zr3": {"Vzz_1e21_V_per_m2": 4.97, "asymmetry": 0.83, "isotope": "91Zr", "quadrupole_coupling_size_MHz": 21.1, "highest_NQR_line_MHz": 5.74}, "Pd1": {"Vzz_1e21_V_per_m2": null}, "Pd2": {"Vzz_1e21_V_per_m2": null}, "Pd3": {"Vzz_1e21_V_per_m2": null}, "Pd4": {"Vzz_1e21_V_per_m2": null}, "As1": {"Vzz_1e21_V_per_m2": 2.88, "asymmetry": 0.33, "Vzz_axis": "at 49° to its shortest bond (to Pd)", "isotope": "75As", "quadrupole_coupling_size_MHz": 21.7, "highest_NQR_line_MHz": 11.0}, "As2": {"Vzz_1e21_V_per_m2": -15.2, "asymmetry": 0.83, "Vzz_axis": "towards a neighbouring Zr", "isotope": "75As", "quadrupole_coupling_size_MHz": 114, "highest_NQR_line_MHz": 63.3}, "As3": {"Vzz_1e21_V_per_m2": 12.3, "asymmetry": 0.1, "Vzz_axis": "towards a neighbouring Pd", "isotope": "75As", "quadrupole_coupling_size_MHz": 92.4, "highest_NQR_line_MHz": 46.3}, "As4": {"Vzz_1e21_V_per_m2": 6.3, "asymmetry": 0.34, "Vzz_axis": "at 17° to its shortest bond (to Pd)", "isotope": "75As", "quadrupole_coupling_size_MHz": 47.4, "highest_NQR_line_MHz": 24.1}}}, "structure": {"cell": {"a": 6.638, "b": 3.928, "c": 7.696, "beta": 90.27}, "sites": [["Zr", "1a", 0, 0, 0], ["Zr", "1a", 0.4949, 0, 0.1341], ["Zr", "1b", 0.5707, 0.5, 0.5114], ["Pd", "1a", 0.4042, 0, 0.7596], ["Pd", "1a", 0.8901, 0, 0.3832], ["Pd", "1b", 0.184, 0.5, 0.2629], ["Pd", "1b", 0.6744, 0.5, 0.8807], ["As", "1a", 0.2868, 0, 0.4479], ["As", "1a", 0.8089, 0, 0.6967], ["As", "1b", 0.2737, 0.5, 0.9394], ["As", "1b", 0.784, 0.5, 0.1957]], "relaxed_in": "r²SCAN", "starting_structure": "a calculated one from the Open Quantum Materials Database"}, "ground_state": {"method": "r²SCAN", "program": "dft", "energy_above_hull_meV_per_atom": 0, "magnetic_order": "none"}, "notes_on_the_results": {"notes": ["In 10²¹ V/m², Vzz comes out as −3.24 (asymmetry 0.06) at Pd1, −3.33 (asymmetry 0.27) at Pd2, +1.91 (asymmetry 0.50) at Pd3 and +3.82 (asymmetry 0.03) at Pd4. That isn't given as a value, since it's what is left of large parts that cancel, on which our codes have disagreed.", "By Löwdin's projections, As2's p orbital along the axis of Vzz holds 1.34 electrons, and the two across it 1.20 each on average; As3's p orbital along the axis of Vzz holds 1.20 electrons, and the two across it 1.31 each on average; As4's p orbital along the axis of Vzz holds 1.27 electrons, and the two across it 1.30 each on average. These counts move charge from anions to cations, so they compare only between sites with like neighbours, and to about 0.03 electron. In our tests an imbalance of under 0.2 electron followed the gradient poorly.", "At Zr1, Zr2 and Zr3, a coarser mesh of k-points may change the gradient by up to a quarter, or by 0.04 × 10²¹ V/m² where it is small.", "Where the asymmetry is near 1, Vzz's sign and axis say little."]}, "run_times": {"this_property": ["r²SCAN single point with electric field gradients, 2 runs (11 atoms): 23 s (450 k-points) and 41 s (924 k-points) on 16 vCPUs (AMD EPYC).", "r²SCAN single point (11 atoms, 450 k-points): 35 s on 16 vCPUs (AMD EPYC).", "Together these used 26 vCPU-minutes."]}}